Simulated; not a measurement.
{"formula": "CaBi2O4", "space_group": "C2/m", "property": "refractive index and optical absorption", "method": {"name": "r²SCAN by independent particles, moved to HSE06's gap, without excitons, local fields, phonons or spin–orbit coupling", "program": "dft", "known_error": "In our tests on 54 crystals with direct gaps over 1.2 eV, it missed the refractive index measured below the gap by 3% on average, while Abbe numbers were about a quarter too high, and absorption near the edge was often only half the measured."}, "notes": ["If p, d or f levels of Bi form a band edge, spin–orbit coupling mixes them, which can brighten a weak or forbidden transition, though not one that parity forbids, and can shrink the spread between polarisations.", "The onsets share the error of HSE06's gap. In our tests on 150 semiconductors to which it gave 1 to 4 eV, HSE06 missed the measured gap by 0.3 eV on average, and was up to about 1 eV too narrow in ionic ones.", "Coordinates of k are in the reciprocal axes of the conventional cell."], "caution": "Some of these results are doubtful; see the notes after them.", "values": {"refractive_index_at_long_wavelengths": 2.15, "electronic_permittivity": 4.61, "refractive_index_at_589_nm": 2.23, "refractive_index_at_589_nm_by_polarisation": {"perpendicular to the bc plane": 2.13, "along c": 2.27, "along b": 2.29}, "birefringence_at_long_wavelengths": 0.146, "birefringence_at_589_nm": 0.16, "abbe_number": 19, "onset_of_direct_absorption_at_1_per_μm_eV": 3.59, "onset_above_band_gap_eV": 0.68, "onset_of_direct_absorption_at_10_per_μm_eV": 4.47, "direct_absorption_at_589_nm_per_μm": 0, "efficiency_of_an_ideal_solar_cell_0.5_μm_thick_by_direct_absorption_percent": 1.2}, "structure": {"cell": {"a": 11.241, "b": 3.519, "c": 6.653, "beta": 112.82}, "sites": [["Ca", "2a", 0, 0, 0], ["Bi", "4i", 0.2131, 0, 0.7294], ["O", "4i", 0.1831, 0, 0.3236], ["O", "4i", 0.368, 0, 0.0434]], "relaxed_in": "r²SCAN", "starting_structure": "a calculated one from the Alexandria database"}, "ground_state": {"method": "r²SCAN", "program": "dft", "energy_above_hull_meV_per_atom": 27, "magnetic_order": "none"}, "notes_on_the_results": {"notes": ["Every transition is moved up by 0.68 eV, which makes the least direct gap 3.16 eV, as in HSE06. The band gap in HSE06 is 2.91 eV, and without phonons nothing is absorbed between the two.", "The transition across r²SCAN's least direct gap, at the zone-boundary point k = (1, 0, 0), is forbidden or nearly so: its Kane energy 2|p|²/m is under 0.01 eV. No transition at that point up to 3.0 eV higher has a mean Kane energy of 1 eV.", "Direct absorption that is under 1 per μm, but can still matter in a thick piece, begins at the least direct gap of 3.16 eV.", "Some polarisation reaches 1 per μm at 3.39 eV, and at 4.11 eV all of them do, a spread of 0.72 eV. The first polarisation lies at 10° from c and the last along b, 90° apart.", "Up to 10 eV, the mean ε₂, smoothed, has peaks of 6.8 at 5.9 eV and 6.4 at 7.9 eV.", "Sunlight (AM1.5G) offers 2.4 mA/cm² above the band gap of 2.91 eV, of which a film 500 nm thick on a mirror, with no reflection at its front, absorbs 0.5 by direct transitions. With only the radiative loss of a perfect absorber with that gap, a film's efficiency would be 1.2%.", "Spin–orbit coupling, which is left out, narrows the least direct gap by 0.07 eV, and may move the onsets by as much.", "The remaining notes are on the crystal's structure and ground state.", "The crystal lies 27 meV per atom above another structure of this formula, one from the Materials Project in space group C2/c.", "Without spin–orbit coupling, a wide gap in r²SCAN of an oxide of Bi is typically within about 10% of the measured edge of absorption."]}, "run_times": {"this_property": ["HSE06 single point with band energies (7 atoms, 80 k-points, bands at 2 k-points): 10 s on 16 vCPUs (AMD EPYC).", "r²SCAN single point with independent-particle optics, 2 runs (7 atoms, 144 k-points): 6 s (1 k-point for the optics, 17 empty bands) and 2.1 min (30 empty bands) on 4 vCPUs (AMD EPYC).", "Together these used 12 vCPU-minutes."]}}